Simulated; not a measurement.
{"formula": "KF5", "space_group": "P-1", "property": "relaxed structure and formation energy", "method": {"name": "r²SCAN", "program": "dft", "known_error": "On oxides and halides in our tests, it missed measured formation enthalpies by 0.07 eV per atom and volumes by 1% on average. Its competing phases and elements may have used any of our builds. Put on one zero, their energies agreed within 0.13 meV per atom in nine of ten, but about one magnetic run in fifty ended in another state."}, "notes": ["The hull is built from a list of measured and predicted phases of these elements, in the same method. Most of those were relaxed by a learned potential and then loosely by DFT, which in a few left the potential's cell as it was.", "A label such as F1 counts that element's sites, in the structure's order.", "The formation energy is relative to bcc K and F₂ molecules.", "DFT overbinds the F₃⁻ ion. In our test of the free ion, F⁻ and F₂ bind by 1.03 eV in CCSD(T), but by 1.76 in r²SCAN and 1.24 in HSE06. So a crystal that holds it can seem more stable than it is, by about that difference for each ion. In our tests on three salts of Br₃⁻ and I₃⁻, which are measured from the solid halogens, r²SCAN and HSE06 differed by under 0.1 eV, against 0.6 to 0.7 for those of F₃⁻.", "The gap of a halide in r²SCAN is typically 25 to 35% too narrow, by our tests."], "structure": {"cell": {"a": 5.546, "b": 5.828, "c": 6.36, "alpha": 91.47, "beta": 97.33, "gamma": 112.06}, "sites": [["K", "2i", 0.207, 0.3014, 0.2379], ["F", "2i", 0.0297, 0.2631, 0.7996], ["F", "2i", 0.2182, 0.8423, 0.0702], ["F", "2i", 0.2852, 0.7399, 0.6183], ["F", "2i", 0.2871, 0.9915, 0.6182], ["F", "2i", 0.3057, 0.3739, 0.6547]], "relaxed_in": "r²SCAN", "before_relaxation": {"source": "a calculated one from the Materials Project", "space_group": "I4_1/a", "origin_choice": 2, "cell": {"a": 5.474, "c": 13.767}, "sites": [["K", "4a", 0, 0.25, 0.125], ["F", "4b", 0, 0.25, 0.625], ["F", "16f", 0.1615, 0.0174, 0.7193]]}}, "values": {"formation_energy_eV_per_atom": -1.031, "energy_above_hull_meV_per_atom": 32, "cohesive_energy_eV_per_atom": 1.91, "band_gap_eV": 2.68, "gap_is_direct": true, "least_direct_gap_eV": 2.68, "density_g_per_cm3": 2.36, "volume_Å3_per_atom": 15.7, "magnetic_order": "none", "dimensions_of_bonding": 3, "is_polar": false, "nearest_neighbours_Å": {"F–F": 1.46, "K–F": 2.63}, "neighbours": {"K": "13 F at 2.63 to 3.34 Å [3 more F at 3.81 to 3.83 Å]", "F1": "2 F at 1.62 and 1.81 Å (179° apart) and 3 K (1 at 2.81, 1 at 3.04 and 1 at 3.27 Å)", "F2": "1 F at 1.62 Å and 3 K (1 at 2.71, 1 at 2.88 and 1 at 3.34 Å)", "F3": "1 F at 1.46 Å and 2 K at 2.92 and 2.95 Å", "F4": "1 F at 1.46 Å and 2 K at 2.91 and 3.14 Å", "F5": "1 F at 1.81 Å and 2 K at 2.63 and 2.64 Å"}, "lowest_mixture_of_other_formulas": [{"formula": "KF3", "space_group": "Pnma", "share_of_atoms": 0.667, "formation_energy_eV_per_atom": -1.571, "structure_is_by_analogy": true}, {"formula": "F2", "space_group": "C2/c", "share_of_atoms": 0.333, "formation_energy_eV_per_atom": -0.048, "structure_is_from": "the Materials Project"}], "energy_above_that_mixture_meV_per_atom": 32}, "notes_on_the_results": {"notes": ["A learned potential took the first steps in at least one of the crystal's relaxations, and DFT finished the one that gave this structure. No distortion of lower symmetry was looked for, except any that an order of spins or orbitals brings, so the crystal may be unstable against one.", "The crystal's relaxation began in space group I4_1/a with 12 atoms in the primitive cell, and didn't keep that symmetry.", "Another structure of this formula, one from the Materials Project in space group I4_1/amd, lies 75 meV per atom above the crystal.", "No moments survive from a start with parallel spins.", "The band gap is direct, at the zone-boundary point k = (0, 0.5, −0.5). The conduction bands are as low at the zone-boundary point k = (−0.5, 0.5, 0.5), to within 0.01 eV. Here k is in the reciprocal axes of the conventional cell."]}, "run_times": {"relaxation_and_ground_state": ["r²SCAN single point, 32 runs (12 atoms): from 6 s (75 k-points, light settings) to 65 s (192 k-points, spin-polarised) on 4 vCPUs, summing to 9.3 min.", "r²SCAN single point, 20 runs (spin-polarised, light settings): from 7 s (24 atoms, 36 k-points) to 14 s (24 atoms, 32 k-points) on 16 vCPUs (AMD EPYC), summing to 3.5 min.", "r²SCAN relaxation, 23 runs: from 4 s (12 atoms, 45 k-points, spin-polarised, 2 steps) to 3.2 min (12 atoms, 60 k-points, spin-polarised, 19 steps) on 4 vCPUs, summing to 22 min.", "r²SCAN relaxation, 7 runs: from 6 s (12 atoms, 200 k-points, 7 steps) to 31 s (24 atoms, 100 k-points, 2 steps) on 16 vCPUs, summing to 1.9 min.", "r²SCAN single point, 4 runs (12 atoms, spin-polarised, light settings): from 18 s (75 k-points) to 41 s (128 k-points) on 4 vCPUs, summing to 2.0 min.", "r²SCAN single point, 37 runs (spin-polarised, light settings): from 11 s (12 atoms, 75 k-points) to 92 s (24 atoms, 32 k-points) on 16 vCPUs (AMD EPYC), summing to 14 min.", "r²SCAN relaxation, unconverged, 5 runs (spin-polarised, 30 steps): from 64 s (12 atoms, 4×4×4 k-mesh) to 5.2 min (12 atoms, 128 k-points) on 4 vCPUs, summing to 14 min.", "r²SCAN single point with band energies, 3 runs (12 atoms, 48 k-points): from 22 s (bands at 59 k-points) to 46 s (bands at 191 k-points) on 4 vCPUs (Intel Xeon), summing to 1.8 min.", "Together these used 8.5 vCPU-hours."]}}